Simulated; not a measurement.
{"step": "CH2CH* + O* → CH2C* + OH*", "face": "Rh(111)", "about": "Part of a network of reactions for the thermal atomic layer deposition of Rh on itself. The slab was cut from the crystal at rev-vdW-DF2's lattice (a = 3.811 Å), and is 6.6 Å thick, with its lowest 50% of atoms held. In rev-vdW-DF2's tests of this slab with Cl, CO and an adatom, a finer k-mesh than the energies' moved an energy of adsorption by up to 0.01 eV (0.6%), a wider cell (where the site was the same) by 0.04 eV (2.1%), and more held layers by 0.06 eV (3.0%), where the percentages are of those energies' mean size. The clean slab has no moment in rev-vdW-DF2, but r²SCAN+rVV10 has a magnetic state that is 3 meV an atom lower, which isn't used.", "method": "Plane-wave PAW DFT in our DFT code. rev-vdW-DF2 made the structures and vibrations, from starts that learned potentials proposed, and r²SCAN+rVV10, optB88-vdW and RPBE are single points on those structures. optB88-vdW is close kin to rev-vdW-DF2, so their agreement shows little, and RPBE has no dispersion, so it binds large fragments too weakly. A star marks what is adsorbed. Each fragment is alone in its cell on a clean face, where a film that grows is crowded and rough. Energies are electronic, with no zero-point energy unless they say so. The slab is Rh64, with its lowest 32 atoms held, in a cell of 1.01 nm² by 22.5 Å, with a dipole correction. Its k-mesh is 2×2 shifted for structures and 3×3 shifted for energies, which are extrapolated from a Gaussian smearing of 0.2 eV. Each energy had a search for lower electronic states. rev-vdW-DF2's also tested for a magnet, and the other methods have spin only where it found one. Wavenumbers are with the slab held still, so by the reduced mass the stretch of a bond to one of its atoms is too low, by up to about half where that atom is much the lighter. Reactants and products are each at their lowest found, and apart, from runs that aren't among those timed here. Atoms count as bonded within 1.22 times the sum of their covalent radii plus 0.1 Å, and hollows of different stacking aren't told apart.", "search": "The learned potential PET-MAD began 18 scans and 40 guesses with the bonds half made, and refined the lowest, which it also tried at 24 other places. Another learned potential climbed from 32 copies of the lowest tops. DFT tried 2 of the lowest paths, and a lower one may exist. Moves between sites and conformers are taken to be faster than the step. One calculator jumped between all these structures, which is the likely cause of any warning on its trajectory's energy.", "known_errors": ["Against 15 barriers of small molecules on Ru, Rh, Ir and NiAl, derived from measurements (three are those of functionals that match molecular beams, one of them RPBE), the mean absolute error was 0.41 eV (46% of the mean size) in rev-vdW-DF2, 0.50 (55%) in r²SCAN+rVV10, 0.35 (39%) in optB88-vdW and 0.16 (18%) in RPBE. On average rev-vdW-DF2 put the 7 from the gas 0.56 eV (77%) too low, the 5 splittings on the surface 0.29 eV (31%) too low and the 3 recombinations 0.28 eV (22%) too high. In rev-vdW-DF2, 29 differences between them of over 0.2 eV (0.87 on average) were 58% off, and 86% had the right sign. So rev-vdW-DF2 missed our pass mark (0.2 eV and 25%, with differences under 50% off and 85% right in sign). RPBE met it. Trends between faces are barely tested. No measured case had a halogen, a precursor or a large ligand, or was on Mo or a silicide.", "A random 162 steps were searched again on PET-MAD alone, about three times as hard and from another seed. In rev-vdW-DF2 its top was over 0.1 eV lower (about 14% of a typical barrier) in 24, and that much higher in 11. Only 10 of the lower ones were converged saddles that lead to the products, and those were at most 0.5 eV lower.", "As a test of the program alone, VASP made r²SCAN+rVV10 single points on the same structures for 1099 steps of smaller fragments without spin. Its barriers differed from our DFT code's by a mean 0.004 eV (0.6% of their mean size), and by at most 0.03."], "outcome": "The top is a saddle that was converged on DFT's forces, with a negative curvature along its mode. DFT relaxations from its two sides gave the structures before and after it. Those could stop at 0.05 eV/Å, so either may be a shelf and no true minimum.", "top_above_the_reactants_eV": {"rev-vdW-DF2": 1.12, "r²SCAN+rVV10": 1.2, "optB88-vdW": 1.16, "RPBE": 1.15, "range": "0.08 eV, 7% of their mean size (0.08 eV without RPBE)"}, "reaction_energy_eV": {"rev-vdW-DF2": -0.19, "r²SCAN+rVV10": -0.25, "optB88-vdW": -0.18, "RPBE": -0.15, "range": "0.10 eV, 52% of their mean size (0.07 eV without RPBE)", "signs": "agree"}, "rates": {"about": "By transition-state theory, at kT/h over the highest in free energy of the top and the two sides, with no tunnelling, diffusion or count of equivalent paths. Where two fragments meet, a constant is per site, and is to be multiplied by both coverages. The adsorbate's atoms vibrate harmonically on a rigid slab, with imaginary modes and those under 50 cm⁻¹ raised to that, which understates the entropy of what is loosely bound.", "°C": [200, 300, 400], "forward": {"rev-vdW-DF2_zero_point_change_to_the_top_eV": -0.14, "rev-vdW-DF2_prefactor_over_the_top_at_300_°C_per_s": "1.2e+13", "log10_rate_constant_per_s": {"rev-vdW-DF2": [2.5, 4.4, 5.8], "r²SCAN+rVV10": [1.6, 3.7, 5.2], "optB88-vdW": [2.1, 4.1, 5.5], "RPBE": [2.2, 4.2, 5.6], "range": [0.9, 0.7, 0.6], "range_without_RPBE": [0.9, 0.7, 0.6]}}, "backward": {"rev-vdW-DF2_zero_point_change_to_the_top_eV": -0.16, "rev-vdW-DF2_prefactor_over_the_top_at_300_°C_per_s": "5.9e+12", "log10_rate_constant_per_s": {"rev-vdW-DF2": [0.5, 2.7, 4.2], "r²SCAN+rVV10": [-1.0, 1.4, 3.1], "optB88-vdW": [0.1, 2.4, 3.9], "RPBE": [0.6, 2.7, 4.2], "range": [1.6, 1.3, 1.1], "range_without_RPBE": [1.5, 1.3, 1.1]}}}, "in_rev-vdW-DF2": {"apart": {"CH2CH*": "C to 3 Rh; H to 1 Rh; C to 1 Rh", "O*": "O to 3 Rh", "CH2C*": "C to 3 Rh; C to 1 Rh", "OH*": "O to 3 Rh"}, "along_the_path": {"before": {"eV_against_the_top_on_the_structures_mesh": -1.0, "parting_C1–H2_Å": 1.1, "forming_H2–O6_Å": 2.78, "bonded": "C to 2 Rh (×2); H to 1 Rh; O to 3 Rh"}, "top": {"eV_against_the_top_on_the_structures_mesh": 0.0, "parting_C1–H2_Å": 1.4, "forming_H2–O6_Å": 1.33, "bonded": "C to 3 Rh; H to 1 Rh; C to 1 Rh; O to 3 Rh"}, "after": {"eV_against_the_top_on_the_structures_mesh": -1.17, "parting_C1–H2_Å": 2.8, "forming_H2–O6_Å": 0.98, "bonded": "C to 3 Rh; C to 1 Rh; O to 2 Rh"}}, "at_the_top": {"bonds_to_the_slab_Å": {"C1–Rh(s)": [1.98, 2.14, 2.15], "H2–Rh(s)": [1.96], "C3–Rh(s)": [2.18], "O6–Rh(s)": [2.01, 2.16, 2.18]}, "own_bonds_Å": {"C1–H2": 1.4, "C1–C3": 1.42, "C3–H4": 1.1, "C3–H5": 1.1}, "bader_charge_e": -0.85, "bader_charges_e": {"C1": -0.44, "H2": 0.38, "C3": -0.08, "H4": 0.06, "H5": 0.06, "O6": -0.84}, "work_function_eV": {"clean": 5.43, "with_it": 5.16}, "d_band_centre_of_the_bonded_atoms_when_clean_eV": -1.77, "largest_move_of_a_slab_atom_Å": 0.14, "wavenumbers_cm-1": "1617i 161 214 272 292 342 396 445 469 631 796 888 947 1191 1285 1401 2988 3067", "structure_Å": "C1 0.00 0.00 1.44; H2 0.66 -1.18 1.77; C3 -1.03 0.56 2.23; H4 -0.88 1.56 2.67; H5 -1.71 -0.09 2.78; O6 1.34 -2.28 1.45; Rh(s) -1.52 0.76 0.12; Rh(s) -0.18 -1.63 0.06; Rh(s) 1.25 0.76 0.10; Rh(s) 1.23 -3.94 0.06; Rh(s) 2.63 -1.62 0.06"}}, "run_times": ["a search for a fragment's poses with the learned potential PET-MAD (69 atoms): 89 s on 16 vCPUs (AMD EPYC).", "a search for a step's saddles with the learned potential PET-MAD (70 atoms): 1,148 s on 16 vCPUs (AMD EPYC).", "rev-vdW-DF2 search for a saddle and its ends in our DFT code, with the learned potential PET-MAD choosing the steps, 2 runs (70 atoms): 296 to 599 s each on 16 vCPUs (AMD EPYC).", "rev-vdW-DF2 relaxation of a slab in our DFT code (64 atoms): 27 s on 16 vCPUs (AMD EPYC).", "rev-vdW-DF2 single point on a slab in our DFT code, with a search for lower electronic states, 3 runs (64 to 70 atoms): 21 to 257 s each on 16 vCPUs (AMD EPYC).", "r²SCAN+rVV10 single point on a slab in our DFT code, with a search for lower electronic states, 2 runs (64 to 70 atoms): 103 to 187 s each on 16 vCPUs (AMD EPYC).", "optB88-vdW single point on a slab in our DFT code, with a search for lower electronic states, 2 runs (64 to 70 atoms): 43 to 68 s each on 16 vCPUs (AMD EPYC).", "RPBE single point on a slab in our DFT code, with a search for lower electronic states, 2 runs (64 to 70 atoms): 26 to 36 s each on 16 vCPUs (AMD EPYC).", "searches for saddles and their ends with a learned potential, and not DFT (70 atoms): 14 s on one shared H100.", "rev-vdW-DF2 force constants of an adsorbate by finite differences in our DFT code (70 atoms): 437 s on 16 vCPUs (AMD EPYC)."]}